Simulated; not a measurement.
{"formula": "Zr3ZnO", "space_group": "Cmcm", "property": "electron–phonon coupling and superconductivity", "method": {"name": "Harmonic phonons and their coupling to the electrons by linear response in r²SCAN, without spin–orbit coupling, and then the isotropic Eliashberg equations, with an assumed μ* of 0.13, the conventional value (arXiv:cond-mat/9604124), which we take at the phonons' root mean square energy", "program": "dft", "known_error": "In our tests on 39 superconductors it gave 0.3 to 5.5 times the measured transition temperature, and typically 1.3 times, on 20 its λ was typically 1.5 times the value inferred from experiment, and a few metals that hardly superconduct, or don't, got transitions of up to 12 K."}, "notes": ["The mesh of phonons stands for a supercell 11 Å wide. The electrons' smearing of 0.4 eV, with which the phonons were calculated, can hide a weak charge-density wave. For the sums over the Fermi surface, the phonons and their coupling were interpolated onto a much denser mesh.", "With an eighth of the points on the mesh for the Fermi surface, λ comes out within 1%, and the transition within 0.1 K. The full mesh's density of states is within 3% of the converged one. The phonons' own mesh wasn't refined. At q = (0, 0, 0.5), q = (0, 1, 0), q = (0.5, 0.5, 0) and q = (0.5, 0.5, 0.5) in the reciprocal axes of the cell that is given, where a distortion would double the primitive cell, the phonons are merely interpolated, so an instability there could be missed.", "Our own script gets the gap at 0 K, which is Δ and not 2Δ, from the isotropic transition by Mitrović's fit, the coherence length from that gap, and the penetration depth from λ and the plasma energy, as means over directions for a crystal without defects."], "structure": {"cell": {"a": 3.402, "b": 11.254, "c": 8.848}, "sites": [["Zr", "4c", 0, 0.0522, 0.25], ["Zr", "8f", 0, 0.3696, 0.0459], ["Zn", "4c", 0, 0.7483, 0.25], ["O", "4a", 0, 0, 0]], "relaxed_in": "r²SCAN", "starting_structure": "a calculated one from the Open Quantum Materials Database"}, "values": {"electron_phonon_coupling_lambda": 0.5, "lambda_by_the_element_that_moves": {"Zr": 0.34, "Zn": 0.13, "O": 0.03}, "three_lowest_branches_share_of_lambda_percent": 25, "most_strongly_coupled_share_of_the_zone_that_gives_half_of_lambda_percent": 38, "superconducting_temperature_K": 1.3, "superconducting_temperature_at_other_mu_star_K": {"0.10": 2.3, "0.16": 0.69}, "superconducting_temperature_anisotropic_K": 1.4, "superconducting_temperature_by_mcmillans_formula_K": 1.5, "superconducting_temperature_by_allen_and_dynes_formula_K": 1.5, "superconducting_gap_meV": 0.2, "gap_spread_percent": 30, "london_penetration_depth_nm": 70, "coherence_length_nm": 250, "sommerfeld_coefficient_with_phonon_enhancement_mJ_per_K2_per_mol_of_formula_units": 11, "states_of_both_spins_at_fermi_level_per_eV_per_atom": 0.6, "plasma_energy_eV": 3.5, "root_mean_square_fermi_speed_1e6_m_per_s": 0.36, "coupling_weighted_logarithmic_mean_phonon_energy_meV": 17, "coupling_weighted_root_mean_square_phonon_energy_meV": 21, "lambda_times_mean_square_phonon_energy_meV2": 230, "phonon_energy_below_which_half_of_lambda_lies_meV": 18, "highest_phonon_energy_meV": 53}, "ground_state": {"method": "r²SCAN", "program": "dft", "energy_above_hull_meV_per_atom": 0, "magnetic_order": "none"}, "notes_on_the_results": {"notes": ["The anisotropic transition temperature is from equations that let the gap vary over the Fermi surface, and follow the density of states away from the Fermi level. At a quarter of that temperature, the middle 90% of the states at the Fermi level have gaps of 0.17 to 0.23 meV, a spread of 30% of their mean."]}, "run_times": {"this_property": ["r²SCAN single point, 2 runs (10 atoms): 5 s (81 k-points) and 21 s (576 k-points) on 4 vCPUs.", "r²SCAN relaxation (10 atoms, 288 k-points, 2 steps): 12 s on 4 vCPUs (AMD EPYC 9R45).", "r²SCAN DFPT electron–phonon coupling with its ground state, Boltzmann resistivity and Eliashberg equations (10 atoms, 270 k-points, 10-point q-mesh, 5,120-point fine k- and q-mesh): 66 min on 60 vCPUs (Intel Xeon).", "Together these used 66 vCPU-hours."]}}